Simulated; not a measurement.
{"material": "Hf2Ag", "space_group": "I4/mmm (139)", "method": "Plane-wave PAW DFT in our DFT code, on a perfect, fully ordered crystal, which may really be disordered, or stable only at another pressure or temperature. The main method, r²SCAN, relaxed it at 0 K within its space group, and searched its primitive cell for a lower electronic or magnetic state. Its Fermi surface is in r²SCAN, PBEsol, LAK (the meta-GGA of Lebeda, Aschebrock and Kümmel), HSE06 and r²SCAN with spin–orbit coupling, all from that structure and any moments, with no further search. Spin–orbit coupling is left out unless it's named. The interpolated bands were cut into sheets at a row of energies, for a thermal mean at 295 K, and Chambers's formula was summed over the electrons' semiclassical orbits on them, without magnetic breakdown. Except in any section on phonons, the scattering isn't calculated. Every state is assumed to have either the same mean free path λ or the same relaxation time, whose size then cancels from the weak-field Hall coefficient.", "definitions": "The Hall tensor R is that of E = (R B) × J, and is negative for electrons. Its mean is a third of its trace. The Hall density is 1/|eR|, from that mean, and counts the carriers only for a single round pocket. ρλ is the resistivity times an equal path, and its mean is that of the mean conductivity. The Hall mobility is the size of the mean R over the mean resistivity, so in an anisotropic metal it mixes directions. It's left out where the anisotropy is extreme, or puts it above the mobility for every choice of axes. The ballistic conductance is per area of the named plane. x lies along a, y in the plane of a and b, and z at right angles to both.", "tests": "Our tests, as shares of a Hall tensor's largest component (or of 0.5e-10 m³/C, if that is more), for assumed scattering: in the main method, finer meshes and sheets moved about 4,000 metals' tensors at 0 K by a median 0.3%, about one in 100 by over 10%, and the worst by 56%. Our own sum over the triangles stands in for the orbits where the usual sheets failed, where ρλ differs over tenfold between directions, or where the tensors at 0 and 295 K lie very far apart. In PBEsol, VASP with BoltzTraP2 repeated 131 cells of up to 8 atoms within a median 2.5% for equal paths and 5% for equal times, though a tenth were over about 20% off, and the worst 73%. The finer settings moved the mean transverse magnetoresistance at 100 T nm by a median 0.3% of itself and up to 20%, where it's over 0.001%. HSE06's k-mesh is twice as coarse as the others', and neither it nor the phonons' meshes were tested.", "lab_check": "Our Hall coefficients missed their lab check, which was fixed beforehand for equal paths. In 15 nonmagnetic compounds at room temperature, two of them silicides and none an aluminide, the main method's differed from the measured ones by a median 59%, with one sign wrong, and 5 of 14 elements' signs were wrong too. For equal times the compounds' differed by 57%, with no sign wrong. With the phonons' own scattering they differed by 39%, with no sign wrong, in the 14 that gave a value. Most of the measurements are of films or were read off figures, and three doubtful ones were left out. Other studies of three of our worst misses, which we looked for only afterwards, differ from those used by up to tenfold and lie nearer to ours, so these figures may overstate our errors up to twofold.", "series": ["Crystals in I4/mmm with 1 Ag and 2 X in the primitive cell: Hall coefficients", "Crystals in I4/mmm with 2 Hf and 1 X in the primitive cell: Hall coefficients"], "with_the_phonons'_scattering": {"method": "The linearised Boltzmann equation was solved at 295 K, at each functional's own 0 K lattice and without spin–orbit coupling, with harmonic phonons and their couplings from density-functional perturbation theory. It leaves out thermal expansion, anharmonicity, defects and all other scattering. The mean free path is ρλ over the resistivity, averaged over three axes.", "by_method": {"r²SCAN": {"Hall_coefficient_1e-10_m3_C": {"field along a": 9.92, "field along c": 3.0, "mean": 7.61}, "resistivity_uohm_cm": {"along a": 17.8, "along c": 18.6, "mean": 18.1}, "mean_free_path_nm": 11.7, "Hall_mobility_cm2_V_s": 42.0, "cell_lengths_A": [3.206, 3.206, 11.94]}, "PBEsol": {"Hall_coefficient_1e-10_m3_C": {"field along a": 8.68, "field along c": 3.27, "mean": 6.87}, "resistivity_uohm_cm": {"along a": 19.6, "along c": 16.4, "mean": 18.4}, "mean_free_path_nm": 10.3, "Hall_mobility_cm2_V_s": 37.0, "cell_lengths_A": [3.18, 3.18, 11.821]}, "RPBE": {"Hall_coefficient_1e-10_m3_C": {"field along a": 9.34, "field along c": 3.73, "mean": 7.47}, "resistivity_uohm_cm": {"along a": 20.7, "along c": 19.5, "mean": 20.3}, "mean_free_path_nm": 10.2, "Hall_mobility_cm2_V_s": 37.0, "cell_lengths_A": [3.249, 3.249, 12.171]}}, "the_resistivity's_lab_check": "This method missed its lab check. At room temperature the main method differed from the measured phonon-limited resistivities of 10 compounds by a factor of 1.6 on average (7 too low). Studies of one compound can differ by 70%. It differed from 16 less certain values, most of which include defects' resistance, by a factor of 1.9 on average (15 too low)."}, "Hall_coefficient_at_295_K_for_assumed_scattering_1e-10_m3_C": {"r²SCAN": {"equal_mean_free_paths": {"field along a": 5.53, "field along c": 2.85, "mean": 4.64}, "equal_relaxation_times": {"field along a": 7.58, "field along c": 2.58, "mean": 5.92}}, "PBEsol": {"equal_mean_free_paths": {"field along a": 4.18, "field along c": 2.41, "mean": 3.59}, "equal_relaxation_times": {"field along a": 7.19, "field along c": 3.21, "mean": 5.86}}, "LAK": {"equal_mean_free_paths": {"field along a": 5.87, "field along c": 2.96, "mean": 4.9}, "equal_relaxation_times": {"field along a": 7.68, "field along c": 2.32, "mean": 5.9}}, "HSE06": {"equal_mean_free_paths": {"field along a": 5.77, "field along c": 2.94, "mean": 4.82}, "equal_relaxation_times": {"field along a": 7.54, "field along c": 2.23, "mean": 5.77}}, "r²SCAN with spin–orbit coupling": {"equal_mean_free_paths": {"field along a": 6.03, "field along c": 3.06, "mean": 5.04}, "equal_relaxation_times": {"field along a": 6.71, "field along c": 2.33, "mean": 5.25}}}, "its_mean_for_equal_paths": {"sign": "All 5 methods with a value have it positive, though they share that assumption.", "range_across_methods_1e-10_m3_C": 1.45, "as_percent_of_their_mean_size": 32.0}, "from_that_mean": {"r²SCAN": {"sign": "as of holes", "Hall_density_1e22_per_cm3": 1.35, "Hall_density_per_atom": 0.275, "Hall_mobility_for_each_nm_of_path_cm2_V_s": 2.22}, "PBEsol": {"sign": "as of holes", "Hall_density_1e22_per_cm3": 1.74, "Hall_density_per_atom": 0.356, "Hall_mobility_for_each_nm_of_path_cm2_V_s": 1.84}, "LAK": {"sign": "as of holes", "Hall_density_1e22_per_cm3": 1.27, "Hall_density_per_atom": 0.26, "Hall_mobility_for_each_nm_of_path_cm2_V_s": 2.26}, "HSE06": {"sign": "as of holes", "Hall_density_1e22_per_cm3": 1.29, "Hall_density_per_atom": 0.265, "Hall_mobility_for_each_nm_of_path_cm2_V_s": 2.23}, "r²SCAN with spin–orbit coupling": {"sign": "as of holes", "Hall_density_1e22_per_cm3": 1.24, "Hall_density_per_atom": 0.253, "Hall_mobility_for_each_nm_of_path_cm2_V_s": 2.35}}, "by_band_in_r²SCAN_for_equal_paths": {"about": "The bands near the Fermi level, upwards in energy, but for those with next to no part. Two that a screw axis sticks together on a face of the zone count as one.", "bands": [{"percent_of_the_conductivity": 100.0, "part_of_the_mean_Hall_coefficient_1e-10_m3_C": 4.64}]}, "magnetoresistance": {"about": "The rise of the resistivity in a field, in % and to no finer than 0.001, for equal paths. It depends only on the field times the path. A mean is over fields and currents along x, y and z. These values have no lab check.", "transverse_mean": {"r²SCAN": {"100 T nm": 0.48, "1000 T nm": 22.0}, "PBEsol": {"100 T nm": 0.58, "1000 T nm": 26.0}, "LAK": {"100 T nm": 0.41, "1000 T nm": 20.0}, "HSE06": {"100 T nm": 0.41, "1000 T nm": 20.0}, "r²SCAN with spin–orbit coupling": {"100 T nm": 0.53, "1000 T nm": 22.0}}, "longitudinal_mean": {"r²SCAN": {"100 T nm": 0.46, "1000 T nm": 16.0}, "PBEsol": {"100 T nm": 0.56, "1000 T nm": 20.0}, "LAK": {"100 T nm": 0.41, "1000 T nm": 16.0}, "HSE06": {"100 T nm": 0.41, "1000 T nm": 16.0}, "r²SCAN with spin–orbit coupling": {"100 T nm": 0.49, "1000 T nm": 15.0}}, "in_r²SCAN_at_100_T_nm": {"field along x": {"current along x": 0.44, "current along y": 0.36, "current along z": 0.86}, "field along y": {"current along x": 0.36, "current along y": 0.44, "current along z": 0.86}, "field along z": {"current along x": 0.22, "current along y": 0.22, "current along z": 0.49}}}, "Fermi_surface": {"r²SCAN": {"rho_lambda_1e-16_ohm_m2": {"along a": 19.3, "along c": 24.9, "mean": 20.9}, "mean_speed_1e5_m_s": 5.71, "ballistic_conductance_1e15_S_m2": {"(001)": 0.314, "(100)": 0.38, "(110)": 0.379, "(101)": 0.373, "(111)": 0.377}}, "PBEsol": {"rho_lambda_1e-16_ohm_m2": {"along a": 19.8, "along c": 18.9, "mean": 19.5}, "mean_speed_1e5_m_s": 5.21, "ballistic_conductance_1e15_S_m2": {"(001)": 0.379, "(100)": 0.39, "(110)": 0.371, "(101)": 0.385, "(111)": 0.377}}, "LAK": {"rho_lambda_1e-16_ohm_m2": {"along a": 19.0, "along c": 30.3, "mean": 21.7}, "mean_speed_1e5_m_s": 6.06, "ballistic_conductance_1e15_S_m2": {"(001)": 0.279, "(100)": 0.368, "(110)": 0.385, "(101)": 0.361, "(111)": 0.382}}, "HSE06": {"rho_lambda_1e-16_ohm_m2": {"along a": 19.1, "along c": 29.3, "mean": 21.6}, "mean_speed_1e5_m_s": 6.72, "ballistic_conductance_1e15_S_m2": {"(001)": 0.285, "(100)": 0.37, "(110)": 0.384, "(101)": 0.363, "(111)": 0.381}}, "r²SCAN with spin–orbit coupling": {"rho_lambda_1e-16_ohm_m2": {"along a": 19.6, "along c": 26.4, "mean": 21.4}, "mean_speed_1e5_m_s": 5.46, "ballistic_conductance_1e15_S_m2": {"(001)": 0.301, "(100)": 0.373, "(110)": 0.374, "(101)": 0.366, "(111)": 0.372}}}, "at_0_K": {"Hall_coefficient_1e-10_m3_C": {"r²SCAN": {"equal_mean_free_paths": {"field along a": 5.4, "field along c": 3.19, "mean": 4.67}, "equal_relaxation_times": {"field along a": 7.55, "field along c": 2.57, "mean": 5.89}}}, "largest_change_of_a_component_with_finer_meshes_and_sheets_in_r²SCAN": {"equal_mean_free_paths": {"1e-10_m3_C": 0.009, "percent_of_the_largest_component": 0.2}, "equal_relaxation_times": {"1e-10_m3_C": 0.014, "percent_of_the_largest_component": 0.2}}}, "copper_calculated_likewise": {"Hall_coefficient_at_295_K_1e-10_m3_C": {"with_the_phonons'_scattering": {"r²SCAN": -0.399, "PBEsol": -0.389, "RPBE": -0.477}, "equal_mean_free_paths": {"r²SCAN": -0.357, "PBEsol": -0.358, "LAK": -0.35, "HSE06": -0.375}, "equal_relaxation_times": {"r²SCAN": -0.452, "PBEsol": -0.453, "LAK": -0.444, "HSE06": -0.472}}, "transverse_magnetoresistance_at_100_T_nm_percent": {"r²SCAN": 0.027, "PBEsol": 0.027, "LAK": 0.027, "HSE06": 0.028}}, "structure_in_r²SCAN": {"conventional_cell": {"lengths_A": [3.2061, 3.2061, 11.9403], "angles_deg": [90.0, 90.0, 90.0]}, "primitive_vectors_A": [[-1.603, 1.603, 5.9701], [1.603, -1.603, 5.9701], [1.603, 1.603, -5.9701]], "fractional_sites": [["Hf", 0.3354, 0.3354, 0.0], ["Hf", 0.6646, 0.6646, 0.0], ["Ag", 0.0, 0.0, 0.0]]}, "run_times": ["r²SCAN relaxation of the crystal, with a search for lower electronic states, in our DFT code (3 atoms): 346 s on 32 vCPUs (Intel Xeon).", "r²SCAN Fermi sheets at 295 K, with their orbits in a magnetic field, in our DFT code (3 atoms): 118 s on 16 vCPUs (Intel Xeon).", "r²SCAN Fermi sheets at 0 K, with their orbits in a magnetic field, in our DFT code, 2 runs (3 atoms): 70 to 155 s each on 16 vCPUs (Intel Xeon).", "PBEsol Fermi sheets at 295 K, with their orbits in a magnetic field, in our DFT code (3 atoms): 70 s on 16 vCPUs (Intel Xeon).", "LAK Fermi sheets at 295 K, with their orbits in a magnetic field, in our DFT code (3 atoms): 38 s on 16 vCPUs (AMD EPYC).", "HSE06 Fermi sheets at 295 K, with their orbits in a magnetic field, in our DFT code (3 atoms): 155 s on 16 vCPUs (Intel Xeon).", "r²SCAN with spin–orbit coupling Fermi sheets at 295 K, with their orbits in a magnetic field, in our DFT code (3 atoms): 63 s on 16 vCPUs (AMD EPYC).", "r²SCAN phonons and their Hall coefficient, in our DFT code (3 atoms): 5,448 s on 32 vCPUs (Intel Xeon).", "PBEsol relaxation of the crystal, with a search for lower electronic states, in our DFT code (3 atoms): 436 s on 32 vCPUs (AMD EPYC 9755).", "PBEsol phonons and their Hall coefficient, in our DFT code (3 atoms): 780 s on 32 vCPUs (AMD EPYC).", "RPBE relaxation of the crystal, with a search for lower electronic states, in our DFT code (3 atoms): 280 s on 32 vCPUs (Intel Xeon).", "RPBE phonons and their Hall coefficient, in our DFT code (3 atoms): 686 s on 32 vCPUs (AMD EPYC)."]}